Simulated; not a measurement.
{"title": "The residual resistivity of amorphous Ir65C35", "composition, at.%": {"Ir": 65.0, "C": 35.0}, "series": ["The residual resistivity of amorphous Ir–C"], "method": "The Kubo–Greenwood formula, summed by our own script on the levels and velocities of plane-wave PAW DFT in VASP 6.6.1, in r²SCAN, PBEsol and LDA, all on structures that PBEsol relaxed at 520 eV on 2×2×2 k-points. Each method has one self-consistent run on each cell, on 8 other inequivalent k-points, at 400 eV, with a Gaussian smearing of 0.1 eV and the PBE PAW datasets C and Ir. The runs have no spin, and no moments were tried. A periodic cell conducts perfectly by itself, so each one's conductivity, as a mean over directions, was summed with an added scattering rate η of 0.1 to 0.5 eV (a Lorentzian's half width), and fitted to 1/(ρ + aη) + cη. The result is the cells' mean ρ, and the extrapolation is our own. The atoms are at rest, so it leaves out phonons, as well as grain boundaries, surfaces, spin–orbit coupling and localisation beyond the cell.", "structures found by": "Three glasses of 140 atoms in a cube were quenched on the learned potential PET-MAD-XS, which has no spin, with every mass set to 40 u. Each random packing was held at 4200 K for 4 ps, cooled to 1260 K at a fixed volume, in 20 ps, and then further at zero pressure. The learned potential PET-MAD relaxed its atoms, and PBEsol then relaxed those and its volume. That is a far faster quench than any real one, and a deposited film may be less dense, differently ordered, partly crystalline or of several phases.", "our tests": "We haven't tested the size of the glass's cell, or the speed of its quench.", "lab check": "This method missed its lab check on glasses. r²SCAN (or PBEsol, for one with moments) was off by a factor of 1.5 on average, where our limit for passing is 1.35, against the measured resistivities of 14 amorphous alloys of transition metals with Si, Al or N. It was too low for 12 of them, and sevenfold too low for the richest in Si. It also put two of Ti with Si in the wrong order, among three pairs that differ only in composition. All were of two elements, only one had N, and none had Cu, Ru, Rh, Ir, B, C, O or two transition metals.", "results": {"r²SCAN": {"the residual resistivity, in µΩ·cm": 166, "the same from each cell alone, µΩ·cm": [175, 167, 157], "the same from η of 0.2 to 0.6 eV, µΩ·cm": 164, "states at the Fermi level, per eV and atom": 0.54}, "PBEsol": {"the residual resistivity, in µΩ·cm": 161, "the same from each cell alone, µΩ·cm": [169, 163, 152], "the same from η of 0.2 to 0.6 eV, µΩ·cm": 159, "states at the Fermi level, per eV and atom": 0.58}, "LDA": {"the residual resistivity, in µΩ·cm": 160, "the same from each cell alone, µΩ·cm": [167, 162, 151], "the same from η of 0.2 to 0.6 eV, µΩ·cm": 158, "states at the Fermi level, per eV and atom": 0.58}}, "the methods' range, as % of their mean": 4, "each element's rough share of the states at the Fermi level within the atoms' spheres, in r²SCAN, %": {"Ir": 95, "C": 5}, "the relaxed cells, in PBEsol": {"density, g/cm³": 16.7, "shortest and typical distance from an atom of the first element to the nearest of the second, Å": {"C–C": [1.39, 2.78], "C–Ir": [1.83, 1.97], "Ir–Ir": [2.48, 2.63]}}, "the first cell": {"vectors, Å": [[12.167, 0.0, 0.0], [0.0, 12.167, 0.0], [0.0, 0.0, 12.167]], "atoms, Å": [["C", 5.86, 5.96, 8.05], ["C", 0.34, 1.59, 9.44], ["C", 10.83, 10.98, 3.95], ["C", 12.02, 1.55, 2.51], ["C", 1.49, 5.29, 2.76], ["C", 2.43, 2.61, 2.06], ["C", 4.89, 4.6, 3.0], ["C", 6.49, 8.01, 1.96], ["C", 3.58, 9.87, 10.87], ["C", 1.9, 11.56, 2.43], ["C", 1.71, 11.62, 1.04], ["C", 6.66, 10.66, 0.49], ["C", 9.03, 4.12, 3.71], ["C", 11.57, 3.18, 6.03], ["C", 2.97, 8.02, 1.31], ["C", 3.04, 2.36, 11.2], ["C", 1.35, 9.94, 8.57], ["C", 9.59, 10.41, 10.23], ["C", 9.6, 8.37, 4.47], ["C", 6.81, 6.9, 4.1], ["C", 9.45, 10.11, 7.24], ["C", 1.95, 9.82, 5.28], ["C", 3.92, 11.24, 11.27], ["C", 0.06, 9.18, 12.0], ["C", 11.4, 5.73, 4.34], ["C", 1.95, 0.12, 7.53], ["C", 3.59, 5.53, 10.33], ["C", 8.03, 7.6, 11.32], ["C", 7.24, 2.02, 8.46], ["C", 8.13, 2.34, 0.58], ["C", 0.23, 8.43, 2.89], ["C", 5.32, 4.41, 0.19], ["C", 7.12, 8.73, 6.56], ["C", 6.98, 6.86, 2.66], ["C", 1.2, 7.27, 9.97], ["C", 2.18, 1.34, 5.23], ["C", 9.42, 9.85, 1.31], ["C", 6.97, 1.88, 3.78], ["C", 3.37, 7.04, 7.96], ["C", 9.73, 6.5, 1.7], ["C", 6.41, 11.41, 6.75], ["C", 3.68, 2.6, 8.52], ["C", 8.64, 5.46, 6.27], ["C", 10.16, 0.72, 8.22], ["C", 3.21, 11.64, 7.42], ["C", 10.43, 6.96, 9.57], ["C", 2.98, 6.33, 5.29], ["C", 0.75, 5.92, 7.61], ["C", 4.38, 11.33, 4.07], ["Ir", 10.42, 1.61, 6.5], ["Ir", 6.61, 1.9, 1.84], ["Ir", 1.96, 3.36, 0.33], ["Ir", 10.96, 3.82, 4.23], ["Ir", 5.5, 3.08, 4.17], ["Ir", 9.16, 8.52, 9.89], ["Ir", 3.04, 3.97, 3.36], ["Ir", 7.59, 4.94, 7.95], ["Ir", 1.62, 1.24, 3.32], ["Ir", 0.0, 1.62, 11.35], ["Ir", 7.77, 5.86, 10.5], ["Ir", 6.52, 2.61, 6.76], ["Ir", 3.3, 8.23, 4.88], ["Ir", 8.44, 11.5, 1.05], ["Ir", 3.83, 10.57, 5.87], ["Ir", 6.61, 9.98, 2.46], ["Ir", 7.54, 10.24, 7.88], ["Ir", 4.61, 8.39, 7.25], ["Ir", 8.29, 5.31, 2.27], ["Ir", 5.44, 5.79, 1.56], ["Ir", 10.05, 12.12, 11.07], ["Ir", 10.66, 11.02, 8.6], ["Ir", 9.37, 8.06, 0.53], ["Ir", 1.58, 9.19, 10.48], ["Ir", 9.62, 6.79, 7.8], ["Ir", 4.03, 1.47, 2.19], ["Ir", 2.62, 3.82, 9.81], ["Ir", 0.67, 8.26, 4.79], ["Ir", 0.51, 10.01, 6.8], ["Ir", 7.98, 3.21, 9.85], ["Ir", 8.24, 7.43, 5.55], ["Ir", 9.24, 9.94, 3.31], ["Ir", 0.64, 0.43, 6.07], ["Ir", 8.48, 2.57, 4.98], ["Ir", 10.68, 2.32, 9.23], ["Ir", 10.47, 8.7, 6.28], ["Ir", 2.53, 0.49, 11.68], ["Ir", 4.97, 0.41, 7.36], ["Ir", 5.36, 4.91, 6.53], ["Ir", 4.01, 8.19, 11.8], ["Ir", 10.91, 0.41, 1.28], ["Ir", 9.79, 2.77, 11.71], ["Ir", 12.11, 4.27, 10.97], ["Ir", 8.02, 0.27, 6.24], ["Ir", 2.86, 6.01, 1.54], ["Ir", 10.4, 11.27, 5.87], ["Ir", 1.15, 11.83, 9.41], ["Ir", 4.78, 6.08, 4.35], ["Ir", 10.73, 0.81, 3.87], ["Ir", 7.4, 5.01, 4.77], ["Ir", 0.71, 10.82, 3.94], ["Ir", 5.62, 9.24, 9.75], ["Ir", 6.24, 11.21, 4.73], ["Ir", 1.04, 8.0, 1.14], ["Ir", 4.71, 6.85, 9.4], ["Ir", 0.25, 5.49, 1.27], ["Ir", 11.4, 9.82, 1.74], ["Ir", 7.27, 1.11, 11.41], ["Ir", 5.19, 12.03, 0.43], ["Ir", 11.62, 7.43, 11.06], ["Ir", 5.31, 11.79, 9.9], ["Ir", 1.27, 5.48, 4.67], ["Ir", 5.39, 4.6, 10.39], ["Ir", 4.05, 0.94, 4.85], ["Ir", 1.36, 3.1, 5.69], ["Ir", 7.6, 10.7, 10.66], ["Ir", 10.04, 4.93, 9.55], ["Ir", 3.36, 10.15, 8.74], ["Ir", 4.86, 2.53, 11.95], ["Ir", 10.11, 4.25, 6.88], ["Ir", 6.6, 8.61, 0.05], ["Ir", 8.1, 0.3, 3.48], ["Ir", 0.34, 11.18, 11.93], ["Ir", 1.77, 1.98, 8.16], ["Ir", 10.78, 7.23, 3.22], ["Ir", 5.91, 8.59, 4.92], ["Ir", 11.6, 3.13, 1.43], ["Ir", 0.3, 4.21, 8.31], ["Ir", 2.71, 5.35, 7.05], ["Ir", 10.03, 5.38, 0.1], ["Ir", 7.07, 7.62, 8.27], ["Ir", 1.92, 5.99, 11.25], ["Ir", 3.82, 2.97, 6.62], ["Ir", 7.3, 4.14, 0.23], ["Ir", 11.64, 6.46, 6.22], ["Ir", 8.33, 0.48, 8.95], ["Ir", 1.49, 7.7, 8.06], ["Ir", 4.47, 8.37, 2.5], ["Ir", 9.25, 2.6, 2.31], ["Ir", 5.44, 2.16, 9.34], ["Ir", 3.84, 10.88, 2.32]]}, "notes_on_the_results": {"doubts": ["Up to 17 of a cell's light atoms ended within 1.6 Å of another, and so are bonded to each other."]}, "run_times": ["melting and quenching, on the learned potential PET-MAD-XS, 3 runs (140 atoms): 1,928 to 1,936 s each on 4 vCPUs (AMD EPYC).", "relaxations with the learned potential PET-MAD, and not DFT, 3 runs (140 atoms): 25 to 34 s each on 4 vCPUs (Intel Xeon).", "PBEsol relaxation, in VASP, 8 runs (140 atoms): 1,215 to 5,172 s each on 32 vCPUs (AMD EPYC, Intel Xeon).", "r²SCAN single point with optical matrix elements, in VASP, 3 runs (140 atoms): 1,157 to 1,999 s each on 32 vCPUs (AMD EPYC).", "PBEsol single point with optical matrix elements, in VASP, 3 runs (140 atoms): 1,067 to 1,442 s each on 32 vCPUs (AMD EPYC).", "LDA single point with optical matrix elements, in VASP, 3 runs (140 atoms): 970 to 1,400 s each on 32 vCPUs (AMD EPYC, Intel Xeon)."]}